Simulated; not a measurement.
{"formula": "K3Y2SbTe6", "space_group": "C2/m", "property": "Mössbauer parameters", "of": {"nucleus": "121Sb"}, "method": {"name": "r²SCAN+rVV10", "program": "dft", "known_error": "In our tests its isomer shifts missed 16 measured ones by 0.5 mm/s on average, and its quadrupole couplings missed 83 measured ones of various elements, three of them Sb's, by 10% in the median."}, "notes": ["The parameters are for atoms at rest. Velocities are for the γ ray of 37.13 keV. The coupling is eQVzz, for the ground level's tabulated quadrupole moment Q of −543 mb (Stone, IAEA, INDC(NDS)-0833, 2021).", "The isomer shift is against InSb, from the density at the nucleus by a straight line that is fitted to the measured shifts of 16 sites. In our tests that line put InSb itself at +0.47 mm/s, and not at zero. How well it ranks similar crystals hasn't been tested.", "Spin–orbit coupling is left out, which can move the gradients at and beside Sb and Te. In our tests it moved some heavy elements' by next to nothing, and Bi's in Bi₂Se₃ by over half.", "The remaining notes are on the crystal's structure and ground state.", "The gap in r²SCAN+rVV10 is typically 20 to 30% too narrow, by our tests.", "With spin–orbit coupling a gap in r²SCAN+rVV10 is usually too narrow, so it needn't be nearer the real one than the gap without."], "structure": {"cell": {"a": 7.752, "b": 13.426, "c": 8.488, "beta": 107.72}, "sites": [["K", "2a", 0, 0, 0], ["K", "4g", 0, 0.3336, 0], ["Y", "4h", 0, 0.1667, 0.5], ["Sb", "2d", 0, 0.5, 0.5], ["Te", "4i", 0.2383, 0, 0.7099], ["Te", "8j", 0.2359, 0.3341, 0.7101]], "relaxed_in": "r²SCAN+rVV10", "starting_structure": "a calculated one from the Alexandria database"}, "values": {"sites": {"Sb": {"isomer_shift_mm_per_s": -7.17, "quadrupole_coupling_mm_per_s": 1.36, "Vzz_1e21_V_per_m2": -3.1, "asymmetry": 0.01, "Vzz_axis": "at 56° to its shortest bond (to Te)"}}}, "ground_state": {"method": "r²SCAN+rVV10", "program": "dft", "energy_above_hull_meV_per_atom": 1, "magnetic_order": "none"}, "notes_on_the_results": {"notes": ["By Löwdin's projections, Sb's valence shell holds 1.95 s and 2.55 p electrons, of which the p orbital along the axis of Vzz holds 0.88 electrons, and the two across it 0.84 each on average. These counts move charge from anions to cations, so they compare only between sites with like neighbours, and to about 0.03 electron. In our tests an imbalance of under 0.2 electron followed the gradient poorly. In a few test crystals an s electron was worth about −19 mm/s of shift, and a p electron +1."]}, "run_times": {"this_property": ["r²SCAN+rVV10 single point with electric field gradients (12 atoms, 100 k-points): 17 s on 16 vCPUs (Intel Xeon).", "r²SCAN+rVV10 single point (12 atoms, 100 k-points): 9 s on 16 vCPUs (AMD EPYC).", "Together these used 6.9 vCPU-minutes."]}}